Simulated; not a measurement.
{"formula": "ZnMoO4", "space_group": "P-1", "property": "formation and cohesive energy", "units": {"formation energy": "eV per atom", "cohesive energy": "eV per atom"}, "notes": ["The measured volume is a single paper's, mostly at room temperature, and other papers' can differ from it by 1 or 2%.", "These energies are for 0 K, without zero-point motion, and without spin–orbit coupling unless their method names it.", "The starting structure is a measured one from the Crystallography Open Database, with 36 atoms in the primitive cell.", "The ground states with a U are in PBE+U (U = 4.38 eV on Mo).", "A method without structure_from relaxed the crystal itself. Its time sums all of its runs on this crystal, with any search of magnetic orders. A method with structure_from starts from that ground state, whose runs its time leaves out, and so does one with relaxed_again_from, which then relaxes the crystal by its own method. Runs on elements and free atoms, which many crystals share, are mostly left out too. Machines differ, so like runs' times can differ severalfold. K-points are counted before symmetry."], "caution": "Some of these results are doubtful; see the notes after them.", "calculated": {"the local density approximation": [{"method": "LDA", "program": "dft", "notes": ["Its PAW files were made for PBE, and in tests two programs' LDA formation energies typically differed by 0.01 eV per atom, and by 0.02 in oxides."], "values": {"formation energy": -2.045}, "volume_above_measured_percent": -3.3, "vCPU_hours": 0.58, "longest_run": "LDA single point (36 atoms, 24 k-points, spin-polarised): 25 s on 16 vCPUs (Intel Xeon)"}], "GGAs": [{"method": "BLYP", "program": "dft", "values": {"formation energy": -1.984}, "volume_above_measured_percent": 11.0, "vCPU_hours": 0.5, "longest_run": "BLYP relaxation (36 atoms, 24 k-points, 9 steps): 24 s on 16 vCPUs (Intel Xeon)"}, {"method": "PBE", "program": "dft", "values": {"formation energy": -1.831}, "volume_above_measured_percent": 6.8, "vCPU_hours": 0.76, "longest_run": "PBE relaxation (36 atoms, 24 k-points, 9 steps): 40 s on 16 vCPUs (Intel Xeon)"}, {"method": "PBEsol", "program": "dft", "values": {"formation energy": -1.837}, "volume_above_measured_percent": 0.7, "vCPU_hours": 0.48, "longest_run": "PBEsol single point (36 atoms, 90 k-points): 29 s on 16 vCPUs (Intel Xeon)"}, {"method": "revPBE", "program": "dft", "values": {"formation energy": -1.735}, "volume_above_measured_percent": 11.0, "vCPU_hours": 0.99, "longest_run": "revPBE single point with band energies (36 atoms, 24 k-points, bands at 93 k-points): 58 s on 16 vCPUs (Intel Xeon)"}, {"method": "RPBE", "program": "dft", "caution": "Some of these results are doubtful; see the notes after them.", "values": {"formation energy": -1.744}, "volume_above_measured_percent": 12.1, "vCPU_hours": 0.51, "longest_run": "RPBE relaxation (36 atoms, 24 k-points, 8 steps): 23 s on 16 vCPUs (Intel Xeon)", "notes_on_the_results": {"notes": ["Its relaxation moved far from the starting structure, so its bonding may differ from the real crystal's."]}}], "GGAs with dispersion forces": [{"method": "PBE+D3", "program": "dft", "caution": "Some of these results are doubtful; see the notes after them.", "values": {"formation energy": -1.813}, "volume_above_measured_percent": 1.9, "vCPU_hours": 0.59, "longest_run": "PBE+D3 single point with band energies (36 atoms, 24 k-points, bands at 94 k-points): 48 s on 16 vCPUs (AMD EPYC)"}, {"method": "revPBE+D3", "program": "dft", "caution": "Some of these results are doubtful; see the notes after them.", "values": {"formation energy": -1.702}, "volume_above_measured_percent": 1.3, "vCPU_hours": 0.78, "longest_run": "revPBE+D3 single point (36 atoms, 24 k-points, spin-polarised): 52 s on 16 vCPUs (Intel Xeon)"}], "meta-GGAs": [{"method": "r²SCAN", "program": "dft", "values": {"formation energy": -1.981, "cohesive energy": 5.06}, "volume_above_measured_percent": 0.7, "vCPU_hours": 0.72, "longest_run": "r²SCAN single point (36 atoms, 24 k-points, spin-polarised): 59 s on 16 vCPUs (Intel Xeon)"}, {"method": "r²SCAN+D3", "program": "dft", "caution": "Some of these results are doubtful; see the notes after them.", "values": {"formation energy": -1.977}, "volume_above_measured_percent": -0.7, "vCPU_hours": 0.65, "longest_run": "r²SCAN+D3 single point (36 atoms, 96 k-points): 52 s on 16 vCPUs (Intel Xeon)"}, {"method": "r²SCAN+D4", "program": "dft", "values": {"formation energy": -2.005}, "volume_above_measured_percent": -0.5, "vCPU_hours": 0.56, "longest_run": "r²SCAN+D4 single point (36 atoms, 96 k-points): 33 s on 16 vCPUs (Intel Xeon)"}, {"method": "r²SCAN+rVV10", "program": "dft", "values": {"formation energy": -1.992, "cohesive energy": 5.17}, "volume_above_measured_percent": -0.9, "vCPU_hours": 0.99, "longest_run": "r²SCAN+rVV10 single point with band energies (36 atoms, 24 k-points, bands at 93 k-points): 61 s on 16 vCPUs (Intel Xeon)"}], "functionals with a Hubbard U": [{"method": "PBE+U", "program": "dft", "is_fitted_to_such_measurements": true, "notes": ["The reference energies of O₂, F₂, Cl₂ and each metal with a U, and most values of U, were fitted to measured formation enthalpies, which may have included this crystal's."], "values": {"formation energy": -1.905}, "volume_above_measured_percent": 7.0, "vCPU_hours": 0.93, "longest_run": "PBE+U single point with band energies (36 atoms, 84 k-points, bands at 30 k-points): 55 s on 16 vCPUs (Intel Xeon)"}], "hybrid functionals": [{"method": "B3LYP", "program": "dft", "values": {"formation energy": -2.026}, "volume_above_measured_percent": 7.1, "vCPU_hours": 1.9, "longest_run": "B3LYP relaxation (36 atoms, 8 k-points, 8 steps): 2.4 min on 16 vCPUs (AMD EPYC)"}, {"method": "HSE06", "program": "dft", "values": {"formation energy": -1.839}, "volume_above_measured_percent": 2.6, "vCPU_hours": 1.5, "longest_run": "HSE06 relaxation (36 atoms, 8 k-points, 7 steps): 1.8 min on 16 vCPUs (Intel Xeon)"}, {"method": "HSE06+D3", "program": "dft", "caution": "Some of these results are doubtful; see the notes after them.", "values": {"formation energy": -1.791}, "volume_above_measured_percent": -1.1, "vCPU_hours": 2.8, "longest_run": "HSE06+D3 relaxation (36 atoms, 8 k-points, 7 steps): 4.9 min on 16 vCPUs (Intel Xeon)"}, {"method": "HSEsol", "program": "dft", "values": {"formation energy": -1.86}, "volume_above_measured_percent": -0.8, "vCPU_hours": 4.2, "longest_run": "HSEsol relaxation (36 atoms, 8 k-points, 7 steps): 9.9 min on 16 vCPUs (AMD EPYC)"}, {"method": "PBE0", "program": "dft", "values": {"formation energy": -1.848}, "volume_above_measured_percent": 2.4, "vCPU_hours": 1.9, "longest_run": "PBE0 relaxation (36 atoms, 8 k-points, 7 steps): 3.4 min on 16 vCPUs (Intel Xeon)"}, {"method": "r²SCAN0", "program": "dft", "values": {"formation energy": -1.953}, "volume_above_measured_percent": -0.5, "vCPU_hours": 2.0, "longest_run": "r²SCAN0 relaxation (36 atoms, 8 k-points, 7 steps): 3.6 min on 16 vCPUs (Intel Xeon)"}, {"method": "r²SCANh", "program": "dft", "values": {"formation energy": -1.97}, "volume_above_measured_percent": 0.2, "vCPU_hours": 1.8, "longest_run": "r²SCANh relaxation (36 atoms, 8 k-points, 5 steps): 2.5 min on 16 vCPUs (Intel Xeon)"}]}, "notes_on_the_results": {"notes_on_several_methods": [{"methods": ["PBE+D3", "revPBE+D3", "r²SCAN+D3", "HSE06+D3"], "note": "D3's coefficients change steeply with this crystal's size, which may have given it a false cell, energy, modulus or magnetic order."}]}}